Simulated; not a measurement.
{"property": "how strain changes a hop's barrier", "host": "silicon", "formula": "Si", "defect": "an interstitial Ni", "symbol": "Ni_i", "method": "Plane-wave PAW DFT, in a supercell of 256 sites with one k-point away from Γ, Gaussian smearing of 0.01 eV and no symmetry, at 0 K and without vibrations, dispersion or spin–orbit coupling. The starts are the lowest form and the highest saddle of the lowest path for long-range travel that a search with elastic bands had found in r²SCAN, without strain and with an older build. r²SCAN relaxed the atoms to 0.005 eV/Å without strain, and to 0.01 at each strain of the series. The saddle, to twice those forces, came from a minimum-mode search that tested its curvature and order once but not its ends, and was mostly followed by relaxations across that mode and our own Newton steps along it. HSE06 and PBEsol each moved the atoms again, without strain. Each method has its own lattice and elastic constants, and its cutoff's middle is 570 eV in r²SCAN, 390 eV in HSE06 and 390 eV in PBEsol. Each relaxed cell was searched for lower electronic states. A strained one starts from the unstrained structure and magnetic order, so another form may come lower under strain. Dipoles come from the stress less the perfect supercell's, averaged over the defect's own symmetry.", "known_error": "This kind missed its check against measurements. The main methods missed five measured migration volumes, all small, by 93% of their mean size on average. Only one was in a host with a gap, germanium, where r²SCAN has the right sign but over twice the size. No saddle's anisotropy was checked. A migration volume can depend on the supercell's size, mostly in oxides and Ge. In r²SCAN a larger supercell changed 13 of 77 migration volumes by over 10% and 0.5 Å³, with a median of 19% among those. Ten of them were among the 32 in oxides, and two among the five in Ge.", "definitions": "Strain and stress are positive in tension. The conventional cell's a lies along x and its b in the plane of x and y, and tensors are listed as xx, yy, zz, yz, xz and xy. The elastic dipole is minus the formation energy's slope in the strain, with the atoms' chemical potentials fixed. The relaxation volume is that energy's slope in the pressure, where 1 Å³ is 6.24 meV/GPa. It's the crystal's change of volume at a fixed number of sites. An atom's listed neighbours are only its nearest, and may leave out bonds that are over about a tenth longer. The barrier is the saddle's energy over the lowest form's, which needn't lie beside it, and leaves out the defect's formation. The migration dipole is the saddle's less the mean over the lowest form's orientations, and a positive migration volume means that pressure raises the barrier. Under biaxial strain the crystal is a film on the named plane with a free face, and under uniaxial stress a bar along the named direction with free sides, both by linear elasticity. Slopes are for the printed orientation under each equivalent plane or direction. The series takes at each sign the one that lowers the energy most, as if the defect could turn, and does so for the form and the saddle separately, so it gives the easiest copy of this hop, which needn't be enough for long-range travel. The barrier's slopes hold only while a strain splits the lowest form's orientations by less than kT.", "notes": ["Another saddle on the path lay within 0.15 eV of this one, and could become the highest under strain.", "This charge needn't be the stable one at a given Fermi level."], "host_crystal": {"space_group": "Fd-3m", "a_b_c_Å": {"r²SCAN": [5.444, 5.444, 5.444], "HSE06": [5.439, 5.439, 5.439], "PBEsol": [5.432, 5.432, 5.432]}, "volume_per_atom_Å3": {"r²SCAN": 20.17, "HSE06": 20.11, "PBEsol": 20.04}, "bulk_modulus_GPa": {"r²SCAN": 97, "HSE06": 98, "PBEsol": 94}, "elastic_constants_in_r²SCAN_GPa": {"C11": 168, "C12": 61, "C44": 81}, "band_gap_eV": {"r²SCAN": 0.77, "HSE06": 1.14, "PBEsol": 0.47}, "gap_under_pressure_meV_per_GPa": {"r²SCAN": -17.7, "HSE06": -17.8, "PBEsol": -18.8}}, "lowest_form": {"charge": 0, "net_spin_μB": 0, "structure_in_r²SCAN": {"point_group_within_0.04_Å": "3m", "in_words": "One Ni lies between the sites, with 6 Si at 2.29 to 2.35 Å.", "nearest_atoms_Å": ["Ni 0.00 0.00 0.00", "Si 0.86 0.86 1.94", "Si 0.86 -1.94 -0.86", "Si -1.94 0.86 -0.86", "Si -0.51 -0.51 -2.24", "Si 2.24 -0.51 0.51", "Si -0.51 2.24 0.51"]}, "Bader_charges_and_volumes_in_r²SCAN": "Ni -0.26 e and 13.7 Å³", "elastic_dipole_eV": {"r²SCAN": [2.6, 2.6, 2.6, -0.7, -0.7, 0.7], "HSE06": [2.9, 2.9, 2.9, -0.6, -0.6, 0.6], "PBEsol": [1.9, 1.9, 1.9, -0.4, -0.4, 0.4]}, "relaxation_volume_Å3": {"r²SCAN": 4.4, "HSE06": 4.7, "PBEsol": 3.3}}, "saddle": {"charge": 0, "net_spin_μB": 0, "structure_in_r²SCAN": {"point_group_within_0.04_Å": "mm2", "in_words": "One Ni lies between the sites, with 5 Si at 2.34 to 2.55 Å and 4 Si at 2.72 Å.", "nearest_atoms_Å": ["Ni 0.00 0.00 0.00", "Si 1.40 1.24 -1.40", "Si -1.40 1.24 1.40", "Si -1.36 -1.53 -1.36", "Si 1.36 -1.53 1.36", "Si 0.00 2.55 0.00", "Si -0.01 -0.15 2.71", "Si 0.01 -0.15 -2.71", "Si 2.71 -0.15 -0.01", "Si -2.71 -0.15 0.01"]}, "Bader_charges_and_volumes_in_r²SCAN": "Ni -0.04 e and 12.7 Å³", "elastic_dipole_eV": {"r²SCAN": [0.0, 0.3, 0.0, 0.0, -0.5, 0.0], "HSE06": [0.4, 0.7, 0.4, 0.0, -0.5, 0.0], "PBEsol": [-0.1, 0.1, -0.1, 0.0, -0.4, 0.0]}, "relaxation_volume_Å3": {"r²SCAN": 0.2, "HSE06": 0.8, "PBEsol": -0.1}}, "hop": {"largest_moves_between_its_ends": "Ni by (1.0, 0.0, 1.0) Å", "barrier_eV": {"r²SCAN": 0.14, "HSE06": 0.14, "PBEsol": 0.06}, "migration_dipole_eV": {"r²SCAN": [-2.6, -2.3, -2.6, 0.0, -0.5, 0.0], "HSE06": [-2.5, -2.2, -2.5, 0.0, -0.5, 0.0], "PBEsol": [-2.0, -1.8, -2.0, 0.0, -0.4, 0.0]}, "migration_volume_Å3": {"r²SCAN": -4.2, "HSE06": -3.9, "PBEsol": -3.4}, "slopes_of_the_barrier": {"meV_per_%_of_biaxial_strain": {"(0 0 1), (1 0 0)": {"r²SCAN": 30, "HSE06": 29, "PBEsol": 22}, "(0 1 0)": {"r²SCAN": 35, "HSE06": 34, "PBEsol": 27}}, "meV_per_%_of_strain_under_uniaxial_stress": {"[1 1 0], [1 -1 0], [0 1 1], [0 1 -1]": {"r²SCAN": 14, "HSE06": 13, "PBEsol": 10}, "[1 0 -1]": {"r²SCAN": 11, "HSE06": 10, "PBEsol": 8}, "[1 0 1]": {"r²SCAN": 22, "HSE06": 22, "PBEsol": 17}}}, "classical_rates_with_an_assumed_prefactor_of_1e13_per_s": {"at_400_°C": "A method's barrier is under 3 kT, so such a rate doesn't apply.", "at_1000_°C": "A method's barrier is under 3 kT, so such a rate doesn't apply."}}, "agreement_of_the_methods": "Each of the defect's volumes and slopes has 3 methods. Of the 8 that aren't close to zero, they differ on the sign of 1 (the volume of the saddle), and their range is a median 27% of the largest size.", "series_in_r²SCAN": {"hydrostatic_pressure": {"volume_change_%": [-1.5, 0.0, 1.5], "pressure_GPa": [1.5, 0.0, -1.4], "lowest_form": {"change_in_formation_energy_meV": [40, 0, -39], "mean_distance_from_Ni_to_its_6_nearest_Si_Å": [2.32, 2.321, 2.324]}, "saddle": {"change_in_formation_energy_meV": [2, 0, -1], "mean_distance_from_Ni_to_its_5_nearest_Si_Å": [2.428, 2.428, 2.431]}, "barrier_eV": [0.1, 0.138, 0.175]}, "biaxial_strain_on_(0 0 1)_unless_another_is_named": {"strain_%": [-2.0, -1.0, 0.0, 1.0, 2.0], "stress_GPa": [-3.91, -1.9, 0.0, 1.78, 3.46], "volume_change_per_unit_strain": 1.27, "lowest_form": {"change_in_formation_energy_meV": [62, 33, 0, -34, -68], "mean_distance_from_Ni_to_its_6_nearest_Si_Å": [2.323, 2.32, 2.321, 2.325, 2.328]}, "saddle": {"plane": ["(0 1 0)", "(0 1 0)", null, "(0 0 1)", "(0 0 1)"], "change_in_formation_energy_meV": [-16, -5, 0, -7, -23], "mean_distance_from_Ni_to_its_5_nearest_Si_Å": [2.423, 2.426, 2.428, 2.431, 2.436]}, "barrier_eV": [0.059, 0.1, 0.138, 0.164, 0.183]}, "uniaxial_stress_along_[1 1 0]_unless_another_is_named": {"strain_%": [-1.0, 0.0, 1.0], "stress_GPa": [-1.76, 0.0, 1.69], "volume_change_per_unit_strain": 0.59, "lowest_form": {"direction": ["[1 -1 0]", null, "[1 1 0]"], "change_in_formation_energy_meV": [8, 0, -25], "mean_distance_from_Ni_to_its_6_nearest_Si_Å": [2.318, 2.321, 2.32]}, "saddle": {"direction": ["[1 0 1]", null, "[1 0 -1]"], "change_in_formation_energy_meV": [-9, 0, -6], "mean_distance_from_Ni_to_its_5_nearest_Si_Å": [2.419, 2.428, 2.424]}, "barrier_eV": [0.121, 0.138, 0.157]}}, "run_times": ["r²SCAN relaxation and search for lower states of the perfect supercell, in the DFT code (256 atoms): 229 s on 16 vCPUs (AMD EPYC).", "r²SCAN relaxation and search for lower states, in the DFT code (257 atoms): 241 s on 16 vCPUs (AMD EPYC).", "r²SCAN relaxations and searches for lower states under strain of the perfect supercell, in the DFT code, 7 runs (256 atoms): 250 to 488 s each on 16 vCPUs (AMD EPYC).", "r²SCAN relaxations and searches for lower states under strain, in the DFT code (257 atoms): 2,475 s on 16 vCPUs (AMD EPYC).", "r²SCAN saddle search and search for lower states, in the DFT code (257 atoms): 942 s on 16 vCPUs (AMD EPYC).", "r²SCAN saddle searches and searches for lower states under strain, in the DFT code (257 atoms): 1,916 s on 16 vCPUs (AMD EPYC).", "HSE06 relaxation and search for lower states of the perfect supercell, in the DFT code (256 atoms): 30 s on one H200.", "HSE06 relaxation and search for lower states, in the DFT code (257 atoms): 45 s on one H200.", "HSE06 saddle search and search for lower states, in the DFT code (257 atoms): 54 s on one H100.", "PBEsol relaxation and search for lower states of the perfect supercell, in the DFT code (256 atoms): 60 s on 16 vCPUs (AMD EPYC).", "PBEsol relaxation and search for lower states, in the DFT code (257 atoms): 115 s on 16 vCPUs (AMD EPYC).", "PBEsol saddle search and search for lower states, in the DFT code (257 atoms): 137 s on 16 vCPUs (AMD EPYC)."]}